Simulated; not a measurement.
{"material": "amorphous SiO₂/largely crystalline HfO₂ with an oxide layer of 50% Ce and 50% Te", "family": "dipole layers between amorphous silica and largely crystalline hafnia", "design": {"dopant": "Ce", "codopant": "Te", "share": 50}, "added_cations_1e14_per_cm2": {"Ce": 3.63, "Te": 3.63}, "method": "Learned potentials made this structure. NEP89 quenched the two films, and PET-MAD relaxed them, and then, with every mass set to 25 u, melted the middle of the stack at 5000 K, held it at 3200 K for 4.5 ps, cooled it to 1400 K in 9 ps and then to 100 K, and relaxed it. r²SCAN at 500 eV (PAW, Γ point, dipole correction) then relaxed it for up to 12 steps, towards 0.12 eV/Å. Atoms tagged 0 stayed where the potentials put them, and those tagged 2 moved as one body. The undoped stacks' and crystalline oxides' values were calculated beforehand in the DFT code, with the same PAW files. A threshold shift is the vacuum step of a blank, which is the same stack with a layer of HfO₂, less this stack's.", "check_against_measurements": "This method missed its check: for six elements, differences between mean shifts were 0.32 V off, where 0.25 was allowed and predicting no change gives 0.44. That supports a large change's direction, and not its size. The other quantities are unchecked. No measured shift was compared for Ce. No measured shift was compared for Te.", "limits": "There is no silicon channel, gate metal or fixed charge, and the layer was put at the interface by hand. The potentials have no explicit long-range electrostatics. PET-MAD's energies favour large dipoles more than r²SCAN's do, so it probably exaggerates differences between layers. The slab's free faces can set its gap. The melt's height is fixed by an assumed volume for each oxide, which the added thickness mostly repeats.", "note": "This is one small glass. Its step scatters from glass to glass by 0.6 to 1.2 V, depending on the layer, so only the mean of many is a prediction. A state's shares are as the DFT code divides it among the atoms, and another division would give other shares.", "zero_of_the_shifts": "The blank only adds HfO₂ to HfO₂, which should shift nothing, yet its vacuum step lies 0.26 ± 0.05 V from that of the stack with no layer, for an unknown cause. So the zero of these shifts is unsure by about that much, and those from the blank were mostly more negative than the measured ones.", "threshold_shift_of_all_cells_V": {"mean": -0.607, "standard_error": 0.07, "cells": 121, "mean_from_the_stack_with_no_layer": -0.352}, "r2SCAN": {"vacuum_step_hafnia_less_silica_eV": -0.093, "slab_gap_eV": 1.132, "highest_filled_state_shares": {"O": 0.95, "Si": 0.0, "Hf": 0.04, "Te": 0.0, "Ce": 0.0}, "lowest_empty_state_shares": {"O": 0.04, "Si": 0.0, "Hf": 0.0, "Te": 0.0, "Ce": 0.96}, "threshold_shift_V": -0.858, "largest_force_left_eV_per_angstrom": 0.067, "dopants": {"Ce": {"effective_coordination_number": 4.94, "oxygen_bond_angstrom": 2.235, "share_of_its_oxygens_on_Si": 0.11, "share_of_its_oxygens_on_Hf": 0.47}, "Te": {"effective_coordination_number": 3.11, "oxygen_bond_angstrom": 1.901, "share_of_its_oxygens_on_Si": 0.15, "share_of_its_oxygens_on_Hf": 0.31}}, "Si_O_Si_bridges": 46, "oxygens_on_one_Si": 4, "O_O_bonds": 0}, "structure_from_the_learned_potentials": {"cell_angstrom": [10.5, 10.5, 30.0], "elements": "O O O O Si O O Si O O O Si O O Si O O Si O O O O O O O O O O Si O Si O Si O O Si O Si O O O O Si O Si O O Si O O Si Si Si O O Si O O O O O Si Si O Si Si O Si Si Si O O O O O O O O O O Hf Hf Hf Hf Hf O Hf O O Hf Hf O O O O O O O O Hf O O O Hf Hf O Hf O O Hf Hf O Hf O O Hf O O O O O O Hf O O Hf Hf Hf O O Hf Hf Hf O Hf O O O O O O O O O Te Ce O O O Te O Te O O O O O O Ce O O Ce O Te O Ce O O", "tags": "010000101011000010001100101101100111011101101010101010001111111000110110212121212221211122121222221122121221111222212111122112112111222211111221111111111111111111111111", "positions_angstrom": [[1.927, 1.31, 7.742], [8.498, 9.86, 9.654], [3.949, 4.829, 5.971], [0.362, 1.265, 5.621], [1.901, 1.433, 6.109], [4.692, 8.739, 5.486], [6.487, 6.656, 12.013], [2.369, 4.428, 6.1], [0.761, 0.086, 9.972], [0.579, 6.617, 7.544], [10.098, 6.536, 11.947], [6.797, 5.097, 11.627], [9.398, 4.539, 7.322], [5.057, 4.369, 8.171], [8.849, 8.543, 6.166], [2.846, 0.21, 5.594], [2.453, 10.352, 17.278], [0.757, 1.27, 8.858], [10.086, 7.746, 5.445], [2.122, 8.178, 5.966], [0.586, 6.588, 16.12], [0.605, 9.199, 12.19], [7.41, 8.107, 5.533], [7.438, 3.297, 8.547], [5.209, 2.639, 9.947], [5.612, 6.641, 6.78], [5.319, 8.116, 9.883], [2.057, 7.174, 11.73], [5.364, 5.053, 6.74], [7.102, 3.326, 14.874], [4.104, 4.095, 12.648], [6.166, 9.104, 7.605], [8.04, 3.655, 7.07], [10.336, 5.149, 9.653], [9.275, 0.449, 11.858], [8.998, 8.349, 9.307], [9.86, 1.13, 8.054], [0.348, 0.18, 11.551], [4.532, 1.167, 11.998], [1.056, 2.584, 9.81], [2.357, 2.89, 5.547], [4.139, 2.927, 18.764], [6.621, 7.81, 10.862], [6.804, 4.389, 6.259], [1.454, 2.877, 11.376], [1.598, 4.3, 7.556], [1.915, 5.66, 14.044], [5.981, 8.136, 6.297], [6.96, 1.157, 11.063], [1.528, 5.65, 5.346], [5.372, 1.211, 10.642], [9.491, 1.085, 6.466], [6.058, 3.768, 9.221], [8.904, 10.156, 6.015], [3.611, 9.394, 7.792], [0.962, 7.053, 6.027], [5.784, 4.007, 12.34], [10.472, 8.044, 9.937], [7.902, 7.354, 9.965], [1.218, 1.426, 12.145], [6.382, 5.061, 10.093], [7.966, 10.403, 11.084], [2.769, 6.656, 13.132], [8.875, 8.168, 7.74], [4.966, 9.235, 8.684], [0.256, 5.11, 8.06], [3.29, 7.958, 13.97], [9.89, 5.074, 11.244], [3.306, 9.262, 6.193], [0.564, 7.738, 11.43], [5.017, 0.106, 9.535], [8.444, 2.309, 6.246], [2.492, 6.609, 24.592], [2.637, 0.228, 20.918], [2.488, 1.36, 24.595], [9.428, 1.991, 17.173], [5.99, 9.049, 24.651], [9.432, 0.281, 21.046], [4.237, 1.399, 22.641], [3.984, 5.71, 12.628], [9.49, 5.238, 23.121], [4.24, 2.653, 24.225], [0.741, 7.901, 24.222], [9.83, 3.511, 18.549], [7.739, 7.902, 24.222], [7.629, 5.645, 18.905], [0.567, 6.674, 20.472], [6.067, 4.112, 17.152], [7.739, 1.402, 22.64], [0.74, 2.651, 24.223], [0.846, 1.501, 20.508], [2.491, 9.05, 24.654], [0.655, 5.125, 19.071], [0.742, 4.123, 22.834], [0.736, 1.401, 22.639], [2.49, 3.801, 24.652], [9.489, 6.606, 24.593], [7.737, 6.652, 22.638], [6.005, 2.827, 20.65], [2.677, 9.584, 19.161], [5.988, 6.608, 24.592], [9.49, 3.797, 24.646], [4.36, 0.373, 18.954], [2.492, 10.488, 23.126], [9.435, 9.408, 19.493], [5.99, 1.36, 24.595], [5.99, 5.238, 23.122], [1.157, 2.564, 18.704], [9.409, 5.554, 21.036], [7.733, 6.836, 20.556], [4.297, 1.697, 20.51], [7.74, 9.375, 22.835], [5.99, 10.488, 23.125], [9.491, 9.046, 24.646], [5.991, 3.8, 24.649], [7.789, 1.693, 20.544], [4.238, 6.65, 22.636], [5.968, 8.015, 20.724], [6.008, 5.506, 20.966], [4.313, 8.328, 18.896], [7.802, 0.338, 19.012], [4.24, 4.123, 22.835], [4.24, 7.9, 24.223], [10.489, 7.763, 18.716], [6.284, 9.748, 17.102], [7.74, 2.653, 24.223], [6.031, 9.445, 19.245], [6.031, 4.353, 19.217], [4.24, 9.373, 22.836], [2.455, 5.492, 20.946], [2.515, 4.205, 19.255], [4.169, 6.92, 20.458], [9.492, 10.488, 23.123], [0.744, 9.374, 22.836], [2.49, 5.238, 23.122], [7.74, 4.124, 22.834], [6.027, 0.258, 20.936], [5.288, 9.872, 13.836], [9.652, 2.682, 20.451], [0.716, 10.381, 19.254], [2.942, 3.488, 11.642], [9.49, 1.356, 24.595], [0.739, 6.649, 22.638], [9.585, 4.635, 16.897], [0.938, 4.832, 15.583], [7.489, 1.71, 16.956], [0.361, 3.957, 11.907], [7.485, 0.411, 14.961], [7.102, 9.15, 11.682], [6.161, 4.893, 15.462], [4.226, 5.473, 19.05], [3.487, 9.825, 13.303], [3.108, 0.598, 14.617], [7.726, 3.001, 18.853], [2.261, 4.203, 16.822], [7.46, 6.213, 15.764], [2.293, 7.938, 20.348], [8.365, 4.67, 11.68], [5.659, 1.662, 13.985], [9.465, 8.085, 20.969], [8.761, 8.742, 16.29], [9.167, 6.743, 17.259], [4.098, 3.292, 14.039], [7.077, 9.099, 15.509], [2.533, 2.792, 20.782], [3.268, 1.594, 16.878], [5.26, 1.646, 16.11], [7.779, 8.258, 18.958]]}, "structure_after_r2SCAN": {"cell_angstrom": [10.5, 10.5, 30.0], "elements": "O O O O Si O O Si O O O Si O O Si O O Si O O O O O O O O O O Si O Si O Si O O Si O Si O O O O Si O Si O O Si O O Si Si Si O O Si O O O O O Si Si O Si Si O Si Si Si O O O O O O O O O O Hf Hf Hf Hf Hf O Hf O O Hf Hf O O O O O O O O Hf O O O Hf Hf O Hf O O Hf Hf O Hf O O Hf O O O O O O Hf O O Hf Hf Hf O O Hf Hf Hf O Hf O O O O O O O O O Te Ce O O O Te O Te O O O O O O Ce O O Ce O Te O Ce O O", "tags": "010000101011000010001100101101100111011101101010101010001111111000110110212121212221211122121222221122121221111222212111122112112111222211111221111111111111111111111111", "positions_angstrom": [[1.927, 1.31, 7.742], [8.488, 9.858, 9.639], [3.949, 4.829, 5.971], [0.362, 1.265, 5.621], [1.901, 1.433, 6.109], [4.692, 8.739, 5.486], [6.426, 6.67, 12.002], [2.369, 4.428, 6.1], [0.764, 0.076, 9.962], [0.579, 6.617, 7.544], [9.981, 6.53, 11.937], [6.731, 5.106, 11.64], [9.398, 4.539, 7.322], [5.057, 4.369, 8.171], [8.849, 8.543, 6.166], [2.846, 0.21, 5.594], [2.145, 10.233, 17.34], [0.757, 1.27, 8.858], [10.086, 7.746, 5.445], [2.122, 8.178, 5.966], [0.353, 6.382, 16.175], [0.555, 9.18, 12.175], [7.41, 8.107, 5.533], [7.438, 3.297, 8.547], [5.189, 2.64, 9.949], [5.612, 6.641, 6.78], [5.28, 8.115, 9.88], [1.949, 7.084, 11.789], [5.364, 5.053, 6.74], [6.907, 3.146, 14.974], [4.032, 4.076, 12.69], [6.166, 9.104, 7.605], [8.04, 3.655, 7.07], [10.313, 5.15, 9.648], [9.258, 0.45, 11.838], [8.973, 8.341, 9.31], [9.86, 1.13, 8.054], [0.328, 0.17, 11.538], [4.542, 1.107, 11.994], [1.039, 2.581, 9.804], [2.357, 2.89, 5.547], [3.809, 2.744, 18.787], [6.585, 7.825, 10.862], [6.804, 4.389, 6.259], [1.412, 2.872, 11.38], [1.598, 4.3, 7.556], [1.661, 5.522, 14.078], [5.981, 8.136, 6.297], [6.967, 1.175, 11.0], [1.528, 5.65, 5.346], [5.368, 1.206, 10.638], [9.491, 1.085, 6.466], [6.051, 3.759, 9.227], [8.904, 10.156, 6.015], [3.611, 9.394, 7.792], [0.962, 7.053, 6.027], [5.699, 4.057, 12.365], [10.444, 8.022, 9.936], [7.858, 7.361, 9.954], [1.19, 1.417, 12.139], [6.349, 5.055, 10.096], [7.949, 10.414, 11.06], [2.549, 6.54, 13.247], [8.875, 8.168, 7.74], [4.966, 9.235, 8.684], [0.256, 5.11, 8.06], [2.968, 7.88, 14.108], [9.822, 5.058, 11.237], [3.306, 9.262, 6.193], [0.492, 7.705, 11.444], [5.032, 0.116, 9.506], [8.444, 2.309, 6.246], [2.21, 6.477, 24.651], [2.358, 0.088, 20.966], [2.206, 1.228, 24.654], [9.176, 1.822, 17.292], [5.708, 8.917, 24.71], [9.131, 0.138, 21.093], [3.955, 1.267, 22.7], [3.856, 5.682, 12.806], [9.208, 5.106, 23.18], [3.958, 2.52, 24.284], [0.459, 7.769, 24.281], [9.538, 3.398, 18.648], [7.457, 7.77, 24.281], [7.441, 5.459, 18.957], [0.3, 6.537, 20.546], [5.774, 4.025, 17.205], [7.457, 1.27, 22.699], [0.458, 2.519, 24.282], [0.553, 1.361, 20.577], [2.208, 8.918, 24.713], [0.372, 4.994, 19.128], [0.46, 3.991, 22.893], [0.454, 1.268, 22.698], [2.208, 3.669, 24.711], [9.207, 6.474, 24.652], [7.455, 6.519, 22.697], [5.703, 2.686, 20.678], [2.38, 9.423, 19.231], [5.706, 6.476, 24.652], [9.208, 3.665, 24.705], [4.066, 0.211, 18.997], [2.21, 10.356, 23.185], [9.15, 9.264, 19.557], [5.708, 1.227, 24.654], [5.708, 5.106, 23.181], [0.852, 2.44, 18.791], [9.137, 5.409, 21.084], [7.472, 6.684, 20.618], [4.006, 1.537, 20.575], [7.458, 9.243, 22.894], [5.708, 10.356, 23.184], [9.208, 8.914, 24.705], [5.708, 3.668, 24.708], [7.49, 1.536, 20.607], [3.956, 6.517, 22.695], [5.687, 7.866, 20.78], [5.755, 5.365, 21.003], [4.019, 8.165, 18.964], [7.502, 0.189, 19.055], [3.958, 3.99, 22.894], [3.958, 7.768, 24.282], [10.236, 7.625, 18.781], [5.973, 9.547, 17.146], [7.458, 2.52, 24.282], [5.741, 9.273, 19.306], [5.78, 4.22, 19.274], [3.958, 9.241, 22.895], [2.172, 5.357, 20.997], [2.225, 4.06, 19.326], [3.889, 6.767, 20.522], [9.21, 10.356, 23.182], [0.462, 9.242, 22.895], [2.208, 5.105, 23.181], [7.457, 3.992, 22.893], [5.74, 0.117, 20.982], [5.106, 9.652, 13.828], [9.35, 2.532, 20.523], [0.433, 10.235, 19.334], [2.894, 3.493, 11.64], [9.208, 1.224, 24.654], [0.457, 6.517, 22.697], [9.396, 4.434, 16.911], [0.649, 4.622, 15.63], [7.253, 1.533, 17.048], [0.292, 3.934, 11.886], [7.233, 0.236, 15.044], [7.075, 9.172, 11.664], [5.978, 4.726, 15.505], [3.954, 5.3, 19.128], [3.308, 9.644, 13.35], [2.985, 0.442, 14.642], [7.432, 2.842, 18.901], [1.979, 3.999, 16.844], [7.286, 6.027, 15.805], [2.016, 7.804, 20.433], [8.297, 4.656, 11.68], [5.423, 1.477, 14.077], [9.195, 7.946, 21.025], [8.513, 8.643, 16.395], [8.954, 6.598, 17.313], [4.001, 3.191, 14.031], [6.841, 8.929, 15.598], [2.253, 2.654, 20.847], [3.022, 1.454, 16.985], [5.035, 1.51, 16.188], [7.502, 8.097, 19.025]]}, "run_times": ["melt and quench of 2 cells with the learned potential PET-MAD, 64 runs (168 atoms): 3,313 to 7,117 s each on 4 vCPUs (AMD EPYC).", "r²SCAN relaxation, 127 runs (168 atoms): 425 to 18,325 s each on 16 vCPUs (AMD EPYC, Intel Xeon).", "HSE06 single point, 4 runs (168 atoms): 764 to 3,109 s each on 16 vCPUs (AMD EPYC, Intel Xeon)."]}